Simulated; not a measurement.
{"formula": "ThAs2", "space_group": "Pnma", "property": "Seebeck coefficient against doping and temperature", "of": {"carriers": "electrons"}, "method": {"name": "Boltzmann equation at a constant relaxation time, on HSE06's bands with spin–orbit coupling, as our own script fitted them to its levels and r²SCAN's", "program": "The DFT code and BoltzTraP2 26.3.1", "known_error": "In our tests on five undoped semimetals at 300 K, it had the wrong sign in two, and missed the measured coefficients by 8 to 79 μV/K, while it gave another, Fe₂VAl, a false gap of about 1 eV. In later tests with the DFT code on ScAs and WSi₂, whose bands overlap by over 1 eV, it had the right signs, and missed their small coefficients by up to 7 μV/K. Our only test on a doped crystal whose bands overlap by over 0.1 eV in r²SCAN was Cu₃SbSe₄, which is really a semiconductor, and there it missed measured coefficients by up to 370 μV/K. Our checks add no k-points between the lines that a note describes, so a value can occasionally be off by several times what they show, above all where many bands cross near an edge, as in a supercell."}, "notes": ["Each mass is that of one parabolic band with as many electrons and the same conductivity or Seebeck coefficient. Those are of the electrons alone, and count the undoped crystal's own among them.", "The values without an axis are for grains of all orientations side by side.", "While one sign of carrier conducts, the coefficient depends on how the relaxation time changes with energy, and not on its length. The second set of values has scattering in proportion to the density of states, which in doped crystals missed measurements by more, nearly always falling short, and sometimes had the wrong sign. Among undoped semimetals it had the measured sign in CoSi, NbP, NbAs, TaAs and ScAs, but on r²SCAN's bands not in Fe₂VAl.", "Doping only moves the Fermi level in the static crystal's bands, which is crude at 10²¹ per cm³. Phonon drag and polarons are left out, and whether the crystal can be so doped or so heated isn't calculated."], "caution": "Some of these results are doubtful; see the notes after them.", "structure": {"cell": {"a": 7.36, "b": 4.033, "c": 9.816}, "sites": [["Th", "4c", 0.2032, 0.25, 0.1522], ["As", "4c", 0.0975, 0.25, 0.4577], ["As", "4c", 0.1022, 0.25, 0.8387]], "relaxed_in": "r²SCAN", "starting_structure": "a calculated one from the Open Quantum Materials Database"}, "values": {"net_doping_per_cm3": [1e+18, 1e+19, 1e+20, 1e+21], "seebeck_coefficient_microvolt_per_K": {"300 K": [22, 21, 3, -24], "600 K": [35, 32, 2, -45], "900 K": [34, 31, 3, -63]}, "seebeck_coefficient_with_scattering_by_density_of_states_microvolt_per_K": {"300 K": [8, 7, 0, 4], "600 K": [4, 4, -5, 0], "900 K": [2, 1, -7, -9]}, "seebeck_coefficient_by_axis_microvolt_per_K": {"a": {"300 K": [11, 9, -5, -15], "600 K": [7, 5, -17, -27], "900 K": [-3, -5, -25, -37]}, "b": {"300 K": [38, 38, 22, -37], "600 K": [65, 63, 33, -72], "900 K": [68, 65, 33, -97]}, "c": {"300 K": [21, 19, -7, -20], "600 K": [42, 38, -2, -39], "900 K": [53, 50, 15, -55]}}, "conductivity_over_relaxation_time_1e18_per_ohm_m_s": {"300 K": [15, 15, 14, 54], "600 K": [18, 18, 17, 52], "900 K": [22, 22, 21, 50]}, "conductivity_over_relaxation_time_by_axis_1e18_per_ohm_m_s": {"a": {"300 K": [22, 22, 21, 76], "600 K": [24, 24, 24, 71], "900 K": [28, 28, 29, 65]}, "b": {"300 K": [17, 16, 13, 57], "600 K": [19, 19, 16, 58], "900 K": [24, 24, 22, 58]}, "c": {"300 K": [7.7, 7.6, 7.3, 28], "600 K": [9.6, 9.5, 9.1, 27], "900 K": [13, 12, 12, 26]}}, "undoped_seebeck_coefficient_microvolt_per_K": {"300 K": 23, "600 K": 35, "900 K": 34}, "undoped_seebeck_coefficient_with_scattering_by_density_of_states_microvolt_per_K": {"300 K": 8, "600 K": 4, "900 K": 2}, "undoped_seebeck_coefficient_by_axis_microvolt_per_K": {"a": {"300 K": 11, "600 K": 7, "900 K": -3}, "b": {"300 K": 39, "600 K": 66, "900 K": 68}, "c": {"300 K": 21, "600 K": 42, "900 K": 53}}, "undoped_conductivity_over_relaxation_time_1e18_per_ohm_m_s": {"300 K": 15, "600 K": 18, "900 K": 22}, "undoped_conductivity_over_relaxation_time_by_axis_1e18_per_ohm_m_s": {"a": {"300 K": 22, "600 K": 24, "900 K": 28}, "b": {"300 K": 17, "600 K": 19, "900 K": 24}, "c": {"300 K": 7.7, "600 K": 9.6, "900 K": 13}}, "undoped_carriers_of_each_sign_per_cm3": {"300 K": 9e+19, "600 K": 1.1e+20, "900 K": 1.5e+20}, "fermi_level_above_the_conduction_band_bottom_eV": {"300 K": [0.18, 0.18, 0.23, 0.57], "600 K": [0.19, 0.19, 0.23, 0.56], "900 K": [0.19, 0.2, 0.24, 0.55]}, "conductivity_mass_in_electron_masses": {"300 K": [0.44, 0.44, 0.46, 0.53], "600 K": [0.45, 0.46, 0.47, 0.54], "900 K": [0.47, 0.47, 0.48, 0.57]}, "seebeck_mass_in_electron_masses": {"300 K": [0.42, 0.42, 0.49, 0.79], "600 K": [0.51, 0.51, 0.57, 0.77], "900 K": [0.59, 0.6, 0.63, 0.76]}, "highest_power_factor_over_relaxation_time_1e10_W_per_m_K2_s": {"300 K": 3.8, "600 K": 12, "900 K": 20}, "doping_at_that_power_factor_per_cm3": {"300 K": 5e+20, "600 K": 7e+20, "900 K": 9e+20}, "seebeck_coefficient_at_that_power_factor_microvolt_per_K": {"300 K": -36, "600 K": -57, "900 K": -68}, "overlap_of_these_bands_eV": 0.34}, "ground_state": {"method": "r²SCAN", "program": "dft", "energy_above_hull_meV_per_atom": 0, "magnetic_order": "none"}, "notes_on_the_results": {"notes": ["The bands are r²SCAN's, corrected by a fit to HSE06's own levels at 51 k-points. Near the edges the fit misses a point that is left out of it by about 7 meV, on average.", "The bands have an overlap of 0.34 eV, against an overlap of 0.25 eV in r²SCAN with spin–orbit coupling. A narrow gap or an overlap can change much with the method, and these results with it. HSE06 was made self-consistent on a thin k-mesh, which can widen a narrow gap by about 0.05 eV. HSE06 places f bands only roughly, so these results would be unreliable if the narrow f bands of Th lay near a band edge, which this calculation doesn't tell.", "Within 0.3 eV of their bottom, the conduction bands have minima at Γ (one valley) and at the zone-boundary point k = (0.5, 0, 0.5) (one valley, shared by 2 bands, 0.26 eV higher). Here k is in the reciprocal axes of the conventional cell. Valleys with a barrier of under 15 meV between them count as one. Where two bands cross, the interpolation can make the crossing look like a valley.", "The sums count the calculated bands' states within 1.2 eV of the band edges, with BoltzTraP2's limit on the Fermi function's argument (fd._FD_XMAX) set to 60. For the second set, our script finds the mean squared velocity at each energy in bins of 0.005 meV, on up to eight randomly shifted k-meshes.", "BoltzTraP2 interpolated the bands from 1,518 k-points that symmetry leaves distinct, and misses further points near the edges by about 2 meV. The crystal's lattice planes lie up to 9.8 Å apart, so each k-point near a band edge was put on a line of 12 across the zone, at right angles to those planes. As a check, the sums were repeated with lines of half as many, and with a Fourier series that is smoother from one line to the next, and on a coarser mesh of the interpolated bands, each time with other random shifts. That changes the given tables of Seebeck coefficients and conductivities by 5% or less, with a coefficient's size taken as at least 86 μV/K and at most 500.", "If the real crystal has a gap, even HSE06 may leave it too narrow or closed, since the structure was relaxed without one, which can move the bonds that set it.", "The undoped crystal's own electrons and holes change the coefficient by 10 μV/K or more up to 10²⁰ per cm³ at 300 K, up to 10²⁰ at 600 K and up to 10²⁰ at 900 K, and the second set's often at heavier doping and lower temperature too. Those values, of which some even have their sign reversed, hang on the overlap, and on giving electrons and holes the same relaxation time.", "The undoped values hang on the overlap, and the coefficient above all on the assumption that electrons and holes have the same relaxation time.", "The highest power factor is sought among the dopings of 10¹⁷ to 10²¹ per cm³ that give the coefficient the carriers' own sign, and leave the Fermi level within 0.5 eV of the overlap. At 300, 600 and 900 K its coefficient is under 100 μV/K in size, so the carriers' own conduction of heat would leave a poor thermoelectric."]}, "run_times": {"this_property": ["r²SCAN+SOC single point with band energies, 13 runs (12 atoms, 168 k-points): from 27 s (bands at 9 k-points) to 72 s (bands at 83 k-points) on 16 vCPUs, summing to 11 min.", "Gaussian-process model of a hybrid's correction to the bands, 4 runs: 2 s each on 4 vCPUs (AMD EPYC), summing to 8 s.", "HSE06+SOC single point with band energies, 4 runs (12 atoms, 16 k-points, light settings): from 86 s (bands at 9 k-points) to 1.9 min (bands at 12 k-points) on 32 vCPUs (AMD EPYC), summing to 6.9 min.", "r²SCAN+SOC single point with band energies, 10 runs (12 atoms, 168 k-points): from 58 s (bands at 88 k-points) to 11 min (bands at 89 k-points) on 16 vCPUs (Intel Xeon), summing to 39 min.", "BoltzTraP2, band interpolation and Boltzmann transport, 4 runs (12 atoms, 12 bands): from 24 s to 57 s (both of those: 1,518 irreducible k-points) on 4 vCPUs (AMD EPYC), summing to 3.1 min.", "BoltzTraP2, band interpolation and search for valleys (12 atoms, 12 bands, 642 irreducible k-points): 13 s on 4 vCPUs (AMD EPYC).", "Together these used 17 vCPU-hours."]}}